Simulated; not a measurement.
{"material": "amorphous SiO₂/largely crystalline HfO₂ with an oxide layer of 50% Ge and 50% La", "family": "dipole layers between amorphous silica and largely crystalline hafnia", "design": {"dopant": "Ge", "codopant": "La", "share": 50}, "added_cations_1e14_per_cm2": {"Ge": 3.63, "La": 3.63}, "method": "Learned potentials made this structure. NEP89 quenched the two films, and PET-MAD relaxed them, and then, with every mass set to 25 u, melted the middle of the stack at 5000 K, held it at 3200 K for 4.5 ps, cooled it to 1400 K in 9 ps and then to 100 K, and relaxed it. r²SCAN at 500 eV (PAW, Γ point, dipole correction) then relaxed it for up to 12 steps, towards 0.12 eV/Å. Atoms tagged 0 stayed where the potentials put them, and those tagged 2 moved as one body. The undoped stacks' and crystalline oxides' values were calculated beforehand in the DFT code, with the same PAW files. A threshold shift is the vacuum step of a blank, which is the same stack with a layer of HfO₂, less this stack's.", "check_against_measurements": "This method missed its check: for six elements, differences between mean shifts were 0.32 V off, where 0.25 was allowed and predicting no change gives 0.44. That supports a large change's direction, and not its size. The other quantities are unchecked. No measured shift was compared for Ge.", "limits": "There is no silicon channel, gate metal or fixed charge, and the layer was put at the interface by hand. The potentials have no explicit long-range electrostatics. PET-MAD's energies favour large dipoles more than r²SCAN's do, so it probably exaggerates differences between layers. The slab's free faces can set its gap. The melt's height is fixed by an assumed volume for each oxide, which the added thickness mostly repeats.", "note": "This is one small glass. Its step scatters from glass to glass by 0.6 to 1.2 V, depending on the layer, so only the mean of many is a prediction. A state's shares are as the DFT code divides it among the atoms, and another division would give other shares.", "zero_of_the_shifts": "The blank only adds HfO₂ to HfO₂, which should shift nothing, yet its vacuum step lies 0.26 ± 0.05 V from that of the stack with no layer, for an unknown cause. So the zero of these shifts is unsure by about that much, and those from the blank were mostly more negative than the measured ones.", "threshold_shift_of_all_cells_V": {"mean": -0.325, "standard_error": 0.071, "cells": 128, "mean_from_the_stack_with_no_layer": -0.06}, "r2SCAN": {"vacuum_step_hafnia_less_silica_eV": -1.478, "slab_gap_eV": 4.149, "highest_filled_state_shares": {"Si": 0.04, "O": 0.93, "Hf": 0.0, "La": 0.03, "Ge": 0.0}, "lowest_empty_state_shares": {"Si": 0.01, "O": 0.47, "Hf": 0.43, "La": 0.02, "Ge": 0.07}, "threshold_shift_V": 0.237, "largest_force_left_eV_per_angstrom": 0.083, "dopants": {"Ge": {"effective_coordination_number": 4.19, "oxygen_bond_angstrom": 1.785, "share_of_its_oxygens_on_Si": 0.21, "share_of_its_oxygens_on_Hf": 0.5}, "La": {"effective_coordination_number": 5.05, "oxygen_bond_angstrom": 2.431, "share_of_its_oxygens_on_Si": 0.44, "share_of_its_oxygens_on_Hf": 0.44}}, "Si_O_Si_bridges": 44, "oxygens_on_one_Si": 8, "O_O_bonds": 0}, "structure_from_the_learned_potentials": {"cell_angstrom": [10.5, 10.5, 29.0], "elements": "Si Si O O O O Si Si O Si Si Si O O Si O O O O O Si Si Si O Si Si O O Si Si O Si O O O O O Si Si O O O O O O O O O O O Si O Si O O O Si O O O Si O O O O O O O O Si Si O O O O O Hf Hf Hf O O O Hf O O O O O Hf O Hf O Hf O O O O Hf O O Hf O Hf Hf Hf O O Hf Hf O Hf O O O O O Hf O O O O O Hf Hf Hf O Hf O Hf O O O O O O Hf O O O O O Hf O Hf La Ge O O O O O O Ge O O La O La Ge O La O O Ge O O", "tags": "1110111010001000001010101001111100010000111001100100101001011110011001011121111112121222212121211222122211121122221211122121211222111122222211211111111111111111111111", "positions_angstrom": [[1.977, 0.386, 12.409], [8.125, 1.05, 9.07], [1.671, 5.642, 9.374], [2.651, 1.291, 7.121], [1.956, 10.152, 13.864], [8.714, 9.594, 12.003], [4.774, 7.969, 11.981], [8.625, 1.405, 6.012], [0.226, 6.54, 15.619], [2.862, 2.906, 7.052], [1.826, 6.92, 8.404], [10.411, 3.842, 5.962], [5.379, 6.438, 12.117], [6.499, 3.457, 7.285], [7.624, 4.631, 7.329], [4.256, 3.054, 6.13], [7.015, 5.874, 6.505], [8.949, 10.359, 5.589], [6.104, 8.925, 12.166], [7.37, 8.236, 5.463], [9.42, 0.475, 11.591], [3.783, 0.12, 7.159], [2.706, 4.496, 9.788], [3.461, 9.398, 6.128], [7.647, 8.398, 11.752], [7.291, 8.768, 8.67], [8.755, 1.414, 7.655], [7.319, 3.152, 13.855], [8.65, 3.211, 12.806], [7.586, 3.936, 10.17], [8.635, 1.684, 12.278], [4.989, 5.012, 11.495], [2.096, 7.242, 5.258], [6.136, 8.044, 7.78], [7.091, 1.838, 5.526], [3.851, 8.165, 13.257], [9.135, 4.276, 6.875], [0.604, 6.722, 5.746], [6.324, 7.329, 6.316], [3.176, 3.6, 8.51], [2.745, 1.794, 12.698], [0.443, 0.606, 12.025], [7.495, 2.389, 9.694], [7.843, 4.937, 8.893], [9.776, 2.42, 5.38], [7.555, 8.074, 10.129], [1.778, 8.303, 9.293], [1.421, 3.504, 6.545], [3.222, 7.095, 7.581], [8.589, 4.111, 11.438], [3.409, 7.758, 6.103], [8.639, 8.682, 7.71], [7.418, 2.203, 15.175], [4.869, 7.239, 5.594], [4.14, 8.184, 10.514], [10.0, 7.893, 5.481], [8.78, 8.806, 6.062], [2.628, 10.152, 11.107], [7.026, 10.352, 8.917], [6.173, 4.201, 10.851], [2.738, 3.412, 12.586], [4.284, 4.034, 12.607], [2.129, 3.706, 11.09], [5.224, 0.85, 6.934], [3.758, 9.966, 8.62], [9.87, 3.658, 13.709], [3.991, 5.313, 10.282], [0.204, 5.249, 5.125], [0.657, 6.54, 7.363], [3.044, 9.189, 9.864], [5.748, 2.313, 6.413], [9.36, 0.57, 9.98], [3.874, 9.558, 19.868], [1.145, 4.146, 18.188], [8.047, 2.51, 23.87], [6.686, 0.91, 18.378], [7.644, 6.034, 18.482], [5.009, 4.242, 19.726], [4.953, 7.742, 19.712], [4.103, 0.726, 17.88], [6.459, 7.743, 18.357], [2.797, 6.014, 23.863], [10.251, 7.758, 19.761], [10.488, 2.513, 23.812], [7.871, 6.447, 16.24], [8.049, 6.008, 23.865], [2.79, 9.514, 23.867], [10.442, 7.765, 21.856], [9.193, 7.762, 23.442], [3.839, 5.976, 19.889], [6.606, 9.51, 22.342], [6.285, 9.657, 16.522], [9.194, 0.759, 23.444], [9.133, 2.367, 19.622], [7.72, 4.256, 22.053], [2.487, 5.637, 16.351], [1.102, 9.447, 20.193], [3.94, 0.761, 23.442], [5.192, 0.76, 21.858], [7.722, 0.757, 22.056], [2.429, 2.501, 18.422], [5.193, 7.759, 21.856], [3.94, 7.762, 23.439], [3.943, 4.262, 23.444], [10.316, 0.701, 19.713], [6.371, 9.545, 20.158], [1.096, 2.544, 20.189], [1.357, 6.014, 22.336], [7.543, 9.51, 18.423], [6.347, 5.955, 20.173], [6.607, 6.008, 22.341], [7.721, 7.761, 22.054], [5.192, 4.26, 21.859], [10.444, 0.761, 21.857], [1.362, 0.733, 18.415], [10.489, 6.014, 23.81], [2.44, 5.958, 18.37], [6.391, 4.35, 18.15], [3.841, 2.418, 19.896], [2.47, 7.765, 22.048], [2.472, 0.764, 22.051], [3.639, 7.723, 18.06], [6.606, 2.507, 22.342], [7.681, 2.755, 18.292], [1.354, 9.514, 22.337], [1.153, 7.685, 18.293], [5.124, 0.801, 19.758], [10.485, 9.514, 23.812], [1.357, 2.513, 22.339], [2.795, 2.514, 23.868], [0.329, 1.057, 15.453], [4.838, 6.406, 15.23], [8.965, 4.45, 18.186], [8.05, 0.728, 14.899], [5.231, 9.51, 23.81], [9.194, 4.258, 23.44], [5.237, 2.51, 23.816], [5.239, 6.014, 23.816], [8.042, 9.51, 23.875], [2.471, 4.263, 22.053], [1.097, 5.936, 20.14], [10.287, 4.278, 19.734], [10.443, 4.259, 21.854], [2.374, 9.369, 18.481], [2.654, 7.671, 15.128], [9.384, 7.365, 16.247], [3.733, 4.156, 18.068], [2.02, 9.575, 16.465], [9.064, 9.538, 19.867], [9.048, 6.119, 19.982], [5.9, 2.071, 15.861], [9.14, 0.23, 17.619], [9.414, 0.141, 15.866], [7.916, 7.313, 12.887], [3.983, 0.232, 15.185], [4.222, 4.318, 15.545], [9.026, 7.801, 17.993], [6.52, 7.79, 14.674], [5.158, 0.496, 16.427], [9.188, 8.928, 15.446], [0.424, 4.031, 15.59], [6.374, 2.62, 20.175], [2.418, 2.24, 16.275], [2.163, 0.566, 15.471], [2.201, 4.074, 13.952], [8.339, 2.804, 16.36]]}, "structure_after_r2SCAN": {"cell_angstrom": [10.5, 10.5, 29.0], "elements": "Si Si O O O O Si Si O Si Si Si O O Si O O O O O Si Si Si O Si Si O O Si Si O Si O O O O O Si Si O O O O O O O O O O O Si O Si O O O Si O O O Si O O O O O O O O Si Si O O O O O Hf Hf Hf O O O Hf O O O O O Hf O Hf O Hf O O O O Hf O O Hf O Hf Hf Hf O O Hf Hf O Hf O O O O O Hf O O O O O Hf Hf Hf O Hf O Hf O O O O O O Hf O O O O O Hf O Hf La Ge O O O O O O Ge O O La O La Ge O La O O Ge O O", "tags": "1110111010001000001010101001111100010000111001100100101001011110011001011121111112121222212121211222122211121122221211122121211222111122222211211111111111111111111111", "positions_angstrom": [[2.056, 0.359, 12.334], [8.151, 1.023, 9.066], [1.709, 5.656, 9.39], [2.651, 1.291, 7.121], [2.11, 10.073, 13.743], [8.838, 9.515, 11.953], [4.888, 7.933, 11.904], [8.625, 1.405, 6.012], [0.459, 6.4, 15.356], [2.862, 2.906, 7.052], [1.826, 6.92, 8.404], [10.411, 3.842, 5.962], [5.492, 6.402, 12.028], [6.499, 3.457, 7.285], [7.624, 4.631, 7.329], [4.256, 3.054, 6.13], [7.015, 5.874, 6.505], [8.949, 10.359, 5.589], [6.232, 8.857, 12.134], [7.37, 8.236, 5.463], [9.503, 0.407, 11.525], [3.783, 0.12, 7.159], [2.744, 4.507, 9.775], [3.461, 9.398, 6.128], [7.768, 8.329, 11.696], [7.291, 8.768, 8.67], [8.755, 1.414, 7.655], [7.499, 3.124, 13.761], [8.811, 3.142, 12.691], [7.669, 3.909, 10.15], [8.686, 1.623, 12.154], [5.074, 4.971, 11.44], [2.096, 7.242, 5.258], [6.136, 8.044, 7.78], [7.091, 1.838, 5.526], [3.958, 8.093, 13.172], [9.135, 4.276, 6.875], [0.604, 6.722, 5.746], [6.324, 7.329, 6.316], [3.176, 3.6, 8.51], [2.825, 1.766, 12.618], [0.518, 0.584, 11.971], [7.543, 2.371, 9.674], [7.843, 4.937, 8.893], [9.776, 2.42, 5.38], [7.605, 8.035, 10.083], [1.795, 8.288, 9.306], [1.421, 3.504, 6.545], [3.222, 7.095, 7.581], [8.744, 4.076, 11.352], [3.409, 7.758, 6.103], [8.639, 8.682, 7.71], [7.673, 2.106, 15.018], [4.869, 7.239, 5.594], [4.226, 8.163, 10.453], [10.0, 7.893, 5.481], [8.78, 8.806, 6.062], [2.698, 10.134, 11.047], [7.026, 10.352, 8.917], [6.283, 4.141, 10.893], [2.806, 3.376, 12.519], [4.358, 3.984, 12.535], [2.158, 3.719, 11.067], [5.224, 0.85, 6.934], [3.758, 9.966, 8.62], [10.071, 3.478, 13.579], [4.076, 5.272, 10.23], [0.204, 5.249, 5.125], [0.657, 6.54, 7.363], [3.092, 9.148, 9.838], [5.748, 2.313, 6.413], [9.409, 0.499, 9.917], [4.279, 9.391, 19.672], [1.508, 3.957, 18.02], [8.466, 2.335, 23.649], [7.03, 0.74, 18.172], [8.027, 5.856, 18.252], [5.404, 4.077, 19.513], [5.352, 7.569, 19.498], [4.425, 0.559, 17.69], [6.838, 7.573, 18.132], [3.217, 5.84, 23.642], [10.637, 7.6, 19.527], [10.908, 2.338, 23.591], [8.16, 6.3, 16.029], [8.468, 5.834, 23.644], [3.21, 9.339, 23.646], [10.862, 7.591, 21.635], [9.613, 7.587, 23.221], [4.253, 5.804, 19.708], [7.026, 9.335, 22.121], [6.545, 9.504, 16.323], [9.614, 0.584, 23.223], [9.534, 2.203, 19.439], [8.139, 4.082, 21.832], [2.709, 5.452, 16.229], [1.502, 9.271, 19.982], [4.36, 0.586, 23.222], [5.612, 0.585, 21.637], [8.141, 0.583, 21.835], [2.805, 2.33, 18.246], [5.613, 7.584, 21.634], [4.36, 7.588, 23.218], [4.363, 4.087, 23.223], [10.696, 0.525, 19.51], [6.779, 9.371, 19.943], [1.501, 2.372, 19.993], [1.777, 5.84, 22.115], [7.901, 9.35, 18.2], [6.761, 5.792, 19.957], [7.026, 5.834, 22.12], [8.14, 7.586, 21.833], [5.612, 4.086, 21.638], [10.864, 0.586, 21.636], [1.728, 0.563, 18.226], [10.909, 5.839, 23.588], [2.813, 5.789, 18.21], [6.78, 4.175, 17.955], [4.247, 2.25, 19.705], [2.89, 7.591, 21.827], [2.892, 0.59, 21.83], [4.018, 7.546, 17.879], [7.026, 2.332, 22.122], [8.053, 2.566, 18.133], [1.774, 9.34, 22.116], [1.539, 7.52, 18.07], [5.495, 0.625, 19.548], [10.904, 9.34, 23.591], [1.777, 2.339, 22.118], [3.215, 2.339, 23.647], [0.622, 0.986, 15.354], [4.987, 6.197, 15.042], [9.353, 4.266, 17.971], [8.321, 0.646, 14.704], [5.651, 9.335, 23.589], [9.614, 4.084, 23.219], [5.657, 2.335, 23.595], [5.659, 5.839, 23.594], [8.462, 9.336, 23.654], [2.891, 4.088, 21.832], [1.495, 5.766, 19.936], [10.667, 4.103, 19.529], [10.863, 4.085, 21.633], [2.77, 9.204, 18.283], [2.756, 7.437, 14.973], [9.641, 7.262, 15.985], [4.098, 3.993, 17.885], [2.368, 9.433, 16.288], [9.456, 9.363, 19.633], [9.447, 5.962, 19.742], [6.181, 1.948, 15.731], [9.445, 0.13, 17.418], [9.691, 0.056, 15.66], [8.063, 7.193, 12.765], [4.259, 0.196, 14.943], [4.412, 4.093, 15.349], [9.404, 7.651, 17.749], [6.642, 7.582, 14.544], [5.434, 0.352, 16.202], [9.482, 8.845, 15.23], [0.589, 3.873, 15.509], [6.789, 2.455, 19.964], [2.736, 2.111, 16.119], [2.449, 0.444, 15.314], [2.316, 4.036, 13.894], [8.642, 2.678, 16.176]]}, "run_times": ["melt and quench of 2 cells with the learned potential PET-MAD, 64 runs (166 atoms): 2,904 to 7,029 s each on 4 vCPUs (AMD EPYC, Intel Xeon).", "r²SCAN relaxation, 128 runs (166 atoms): 100 to 1,535 s each on 16 vCPUs (AMD EPYC, Intel Xeon).", "HSE06 single point, 4 runs (166 atoms): 404 to 807 s each on 16 vCPUs (AMD EPYC, Intel Xeon)."]}